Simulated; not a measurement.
{"formula": "NdCuSb2", "space_group": "P4/nmm", "property": "electric field gradients and quadrupole couplings", "method": {"name": "r²SCAN", "program": "our DFT code", "known_error": "In our tests on 74 crystals, 83 quadrupole couplings of various elements lay typically 10% from the measured ones, and within 25% four times in five, though small ones can be far off."}, "notes": ["The gradients are for atoms at rest. Vzz is the tensor's principal value of largest size. A coupling is the size of eQVzz/h, for the isotope's tabulated quadrupole moment Q (Stone, IAEA, INDC(NDS)-0833, 2021). A site's number counts its element's sites in the structure's order.", "Spin–orbit coupling is left out, which can move the gradients at and beside Sb. In our tests it moved some heavy elements' by next to nothing, and Bi's in Bi₂Se₃ by over half.", "In our tests on five metals of lanthanides with 4f in the core, each relaxed in both codes, our DFT code's and VASP's gradients at atoms other than the lanthanide and Pt differed by up to a quarter, and small ones and their asymmetries by more.", "Any hyperfine field from the 4f moments of Nd is left out.", "The remaining notes are on the crystal's structure and ground state.", "Nd is calculated as trivalent, with its 4f electrons held in the core, so their moment and levels are left out. Its PAW file is pslibrary's, regenerated with an added f projector that was set by agreement with VASP.", "The ground state's values with spin–orbit coupling are our DFT code's without it, plus the changes that VASP finds in r²SCAN, since our DFT code can't add it with our PAW files that hold 4f electrons in the core."], "caution": "Some of these results are doubtful; see the notes after them.", "structure": {"origin_choice": 2, "cell": {"a": 4.319, "c": 10.333}, "sites": [["Nd", "2c", 0.25, 0.25, 0.2528], ["Cu", "2a", 0.75, 0.25, 0], ["Sb", "2b", 0.75, 0.25, 0.5], ["Sb", "2c", 0.25, 0.25, 0.851]], "relaxed_in": "r²SCAN", "starting_structure": "a calculated one from the Materials Project"}, "values": {"sites": {"Nd": {"Vzz_1e21_V_per_m2": null}, "Cu": {"Vzz_1e21_V_per_m2": -0.04, "asymmetry": 0.0, "Vzz_axis": "along c", "isotope": "63Cu", "quadrupole_coupling_size_MHz": 0.223, "highest_NQR_line_MHz": 0.111}, "Sb1": {"Vzz_1e21_V_per_m2": -37.4, "asymmetry": 0.0, "isotope": "121Sb", "quadrupole_coupling_size_MHz": 491, "highest_NQR_line_MHz": 147}, "Sb2": {"Vzz_1e21_V_per_m2": 2.96, "asymmetry": 0.0, "isotope": "121Sb", "quadrupole_coupling_size_MHz": 38.9, "highest_NQR_line_MHz": 11.7}}}, "ground_state": {"method": "r²SCAN", "program": "our DFT code", "energy_above_hull_meV_per_atom": 0, "magnetic_order_without_4f_moments": "none"}, "notes_on_the_results": {"notes": ["In 10²¹ V/m², Vzz comes out as +1.24 (asymmetry 0.00) at Nd. That isn't given as a value, since the 4f electrons are frozen as a round shell, which leaves out their own gradient.", "At Cu, a coarser mesh of k-points changes the gradient by 56%.", "By Löwdin's projections, Cu's d orbitals hold 9.78 electrons, and dxy + dx²−y² − (dxz + dyz)/2 − dz² is +0.02, with z along the axis of Vzz. These counts move charge from anions to cations, so they compare only between sites with like neighbours, and to about 0.03 electron. A positive imbalance makes Vzz more positive, but uneven p orbitals, which aren't counted, often outweigh it.", "At Sb1 and Sb2, a coarser mesh of k-points may change the gradient by up to a quarter, or by 0.04 × 10²¹ V/m² where it is small."]}, "run_times": {"this_property": ["Our DFT code, r²SCAN single point with electric field gradients (8 atoms, 2,000 k-points): 15 s on 16 vCPUs (AMD EPYC).", "Our DFT code, r²SCAN single point with electric field gradients (8 atoms, 968 k-points): 28 s on 4 vCPUs (AMD EPYC).", "Our DFT code, r²SCAN single point (8 atoms, 432 k-points): 24 s on 4 vCPUs (AMD EPYC).", "Together these used 7.5 vCPU-minutes."]}}